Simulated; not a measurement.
{"formula": "Ca3Cu7Ge4", "space_group": "Imm2", "property": "electric field gradients and quadrupole couplings", "method": {"name": "r²SCAN", "program": "dft", "known_error": "In our tests on 74 crystals, 83 quadrupole couplings of various elements lay typically 10% from the measured ones, and within 25% four times in five, though small ones can be far off."}, "notes": ["The gradients are for atoms at rest. Vzz is the tensor's principal value of largest size. A coupling is the size of eQVzz/h, for the isotope's tabulated quadrupole moment Q (Stone, IAEA, INDC(NDS)-0833, 2021). A site's number counts its element's sites in the structure's order."], "caution": "Some of these results are doubtful; see the notes after them.", "values": {"sites": {"Ca1": {"Vzz_1e21_V_per_m2": 1.47, "asymmetry": 0.59, "isotope": "43Ca", "quadrupole_coupling_size_MHz": 1.45, "highest_NQR_line_MHz": 0.299}, "Ca2": {"Vzz_1e21_V_per_m2": -0.82, "asymmetry": 0.77, "isotope": "43Ca", "quadrupole_coupling_size_MHz": 0.812, "highest_NQR_line_MHz": 0.163}, "Cu1": {"Vzz_1e21_V_per_m2": -1.33, "asymmetry": 0.8, "Vzz_axis": "along c", "isotope": "63Cu", "quadrupole_coupling_size_MHz": 7.07, "highest_NQR_line_MHz": 3.9}, "Cu2": {"Vzz_1e21_V_per_m2": 3.17, "asymmetry": 0.89, "Vzz_axis": "along c", "isotope": "63Cu", "quadrupole_coupling_size_MHz": 16.8, "highest_NQR_line_MHz": 9.48}, "Cu3": {"Vzz_1e21_V_per_m2": 1.2, "asymmetry": 0.26, "Vzz_axis": "along c", "isotope": "63Cu", "quadrupole_coupling_size_MHz": 6.38, "highest_NQR_line_MHz": 3.23}, "Cu4": {"Vzz_1e21_V_per_m2": 7.16, "asymmetry": 0.2, "Vzz_axis": "at 80° to its shortest bond (to Ge)", "isotope": "63Cu", "quadrupole_coupling_size_MHz": 38.1, "highest_NQR_line_MHz": 19.2}, "Cu5": {"Vzz_1e21_V_per_m2": 6.61, "asymmetry": 0.01, "Vzz_axis": "at 87° to its shortest bond (to Ge)", "isotope": "63Cu", "quadrupole_coupling_size_MHz": 35.1, "highest_NQR_line_MHz": 17.6}, "Ge1": {"Vzz_1e21_V_per_m2": 9.92, "asymmetry": 0.5, "isotope": "73Ge", "quadrupole_coupling_size_MHz": 47.0, "highest_NQR_line_MHz": 7.67}, "Ge2": {"Vzz_1e21_V_per_m2": 6.98, "asymmetry": 0.2, "isotope": "73Ge", "quadrupole_coupling_size_MHz": 33.1, "highest_NQR_line_MHz": 5.49}}}, "structure": {"cell": {"a": 4.18, "b": 12.51, "c": 8.886}, "sites": [["Ca", "2a", 0, 0, 0], ["Ca", "4d", 0, 0.2982, 0.0032], ["Cu", "2a", 0, 0, 0.4892], ["Cu", "2b", 0, 0.5, 0.1764], ["Cu", "2b", 0, 0.5, 0.8177], ["Cu", "4d", 0, 0.1105, 0.7215], ["Cu", "4d", 0, 0.3497, 0.6339], ["Ge", "4d", 0, 0.135, 0.2782], ["Ge", "4d", 0, 0.3392, 0.3525]], "relaxed_in": "r²SCAN", "starting_structure": "a guess, made by putting other elements into another crystal's structure, and relaxing or resizing it with learned potentials"}, "ground_state": {"method": "r²SCAN", "program": "dft", "energy_above_hull_meV_per_atom": 62, "magnetic_order": "none"}, "notes_on_the_results": {"notes": ["At Cu3, a coarser mesh of k-points changes the gradient by 6%.", "By Löwdin's projections, Cu2's d orbitals hold 9.75 electrons, and dxy + dx²−y² − (dxz + dyz)/2 − dz² is −0.01, with z along the axis of Vzz; Cu4's d orbitals hold 9.75 electrons, and dxy + dx²−y² − (dxz + dyz)/2 − dz² is −0.04, with z along the axis of Vzz; Cu5's d orbitals hold 9.74 electrons, and dxy + dx²−y² − (dxz + dyz)/2 − dz² is −0.05, with z along the axis of Vzz. These counts move charge from anions to cations, so they compare only between sites with like neighbours, and to about 0.03 electron. A positive imbalance makes Vzz more positive, but uneven p orbitals, which aren't counted, often outweigh it.", "At Ca1, Ca2, Ge1 and Ge2, a coarser mesh of k-points may change the gradient by up to a quarter, or by 0.04 × 10²¹ V/m² where it is small.", "Where the asymmetry is near 1, Vzz's sign and axis say little."]}, "run_times": {"this_property": ["r²SCAN single point with electric field gradients, 2 runs (14 atoms): 28 s (400 k-points) and 31 s (864 k-points) on 16 vCPUs (AMD EPYC).", "r²SCAN single point (14 atoms, 400 k-points): 36 s on 16 vCPUs (AMD EPYC).", "Together these used 25 vCPU-minutes."]}}